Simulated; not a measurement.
{"material": "amorphous SiO₂/largely crystalline HfO₂ with an oxide layer of 50% In and 50% Mo", "family": "dipole layers between amorphous silica and largely crystalline hafnia", "design": {"dopant": "Mo", "codopant": "In", "share": 50}, "added_cations_1e14_per_cm2": {"In": 3.63, "Mo": 3.63}, "method": "Learned potentials made this structure. NEP89 quenched the two films, and PET-MAD relaxed them, and then, with every mass set to 25 u, melted the middle of the stack at 5000 K, held it at 3200 K for 4.5 ps, cooled it to 1400 K in 9 ps and then to 100 K, and relaxed it. r²SCAN at 500 eV (PAW, Γ point, dipole correction) then relaxed it for up to 12 steps, towards 0.12 eV/Å. Atoms tagged 0 stayed where the potentials put them, and those tagged 2 moved as one body. The undoped stacks' and crystalline oxides' values were calculated beforehand in the DFT code, with the same PAW files. A threshold shift is the vacuum step of a blank, which is the same stack with a layer of HfO₂, less this stack's.", "check_against_measurements": "This method missed its check: for six elements, differences between mean shifts were 0.32 V off, where 0.25 was allowed and predicting no change gives 0.44. That supports a large change's direction, and not its size. The other quantities are unchecked. No measured shift was compared for In. No measured shift was compared for Mo.", "limits": "There is no silicon channel, gate metal or fixed charge, and the layer was put at the interface by hand. The potentials have no explicit long-range electrostatics. PET-MAD's energies favour large dipoles more than r²SCAN's do, so it probably exaggerates differences between layers. The slab's free faces can set its gap. The melt's height is fixed by an assumed volume for each oxide, which the added thickness mostly repeats.", "note": "This is one small glass. Its step scatters from glass to glass by 0.6 to 1.2 V, depending on the layer, so only the mean of many is a prediction. A state's shares are as the DFT code divides it among the atoms, and another division would give other shares.", "zero_of_the_shifts": "The blank only adds HfO₂ to HfO₂, which should shift nothing, yet its vacuum step lies 0.26 ± 0.05 V from that of the stack with no layer, for an unknown cause. So the zero of these shifts is unsure by about that much, and those from the blank were mostly more negative than the measured ones. This layer's mean shift is negative from the blank and positive from the stack with no layer, so the calculation doesn't show which way it moves a threshold.", "threshold_shift_of_all_cells_V": {"mean": -0.236, "standard_error": 0.079, "cells": 126, "mean_from_the_stack_with_no_layer": 0.022}, "r2SCAN": {"vacuum_step_hafnia_less_silica_eV": -1.413, "slab_gap_eV": 2.836, "highest_filled_state_shares": {"O": 0.95, "Si": 0.0, "Hf": 0.05, "Mo": 0.0, "In": 0.0}, "lowest_empty_state_shares": {"O": 0.36, "Si": 0.01, "Hf": 0.01, "Mo": 0.52, "In": 0.09}, "threshold_shift_V": 0.463, "largest_force_left_eV_per_angstrom": 0.062, "dopants": {"In": {"effective_coordination_number": 4.88, "oxygen_bond_angstrom": 2.133, "share_of_its_oxygens_on_Si": 0.33, "share_of_its_oxygens_on_Hf": 0.27}, "Mo": {"effective_coordination_number": 3.84, "oxygen_bond_angstrom": 1.775, "share_of_its_oxygens_on_Si": 0.19, "share_of_its_oxygens_on_Hf": 0.25}}, "Si_O_Si_bridges": 44, "oxygens_on_one_Si": 8, "O_O_bonds": 0}, "structure_from_the_learned_potentials": {"cell_angstrom": [10.5, 10.5, 30.0], "elements": "O O O O Si O O Si O O O Si O O Si O O Si O O O O O O O O O O Si O Si O Si O O Si O Si O O O O Si O Si O O Si O O Si Si Si O O Si O O O O O Si Si O Si Si O Si Si Si O O O O O O O O O O Hf Hf Hf Hf Hf O Hf O O Hf Hf O O O O O O O O Hf O O O Hf Hf O Hf O O Hf Hf O Hf O O Hf O O O O O O Hf O O Hf Hf Hf O O Hf Hf Hf O Hf O O O O O O O O O O O O Mo O O In O O O In In Mo O O O O O O O O O O Mo Mo In", "tags": "01000010101100001000110010110110011101110110101010101000111111100011011021212121222121112212122222112212122111122221211112211211211122221111122111111111111111111111111111", "positions_angstrom": [[1.927, 1.31, 7.77], [8.198, 8.652, 12.414], [3.949, 4.829, 5.998], [0.362, 1.265, 5.649], [1.901, 1.433, 6.137], [4.692, 8.739, 5.514], [4.084, 3.262, 14.721], [2.369, 4.428, 6.128], [1.753, 1.18, 12.461], [0.579, 6.617, 7.572], [10.204, 6.894, 12.377], [5.204, 3.988, 13.743], [9.398, 4.539, 7.349], [5.057, 4.369, 8.199], [8.849, 8.543, 6.194], [2.846, 0.21, 5.622], [0.342, 9.452, 12.278], [0.757, 1.27, 8.886], [10.086, 7.746, 5.473], [2.122, 8.178, 5.993], [6.849, 0.528, 11.704], [8.388, 5.326, 11.466], [7.41, 8.107, 5.561], [7.438, 3.297, 8.575], [5.994, 2.256, 10.088], [5.612, 6.641, 6.808], [4.661, 8.13, 9.87], [5.338, 8.949, 12.304], [5.364, 5.053, 6.768], [0.016, 4.129, 12.061], [2.978, 5.46, 12.338], [6.166, 9.104, 7.632], [8.04, 3.655, 7.098], [2.906, 9.497, 11.422], [0.149, 5.115, 9.673], [8.342, 8.562, 9.276], [9.86, 1.13, 8.081], [1.525, 10.358, 11.573], [4.408, 4.692, 12.561], [0.786, 2.649, 9.818], [2.357, 2.89, 5.575], [7.674, 10.103, 9.51], [7.113, 6.096, 10.876], [6.804, 4.389, 6.287], [0.863, 4.031, 10.67], [1.598, 4.3, 7.584], [6.416, 6.708, 12.198], [5.981, 8.136, 6.325], [7.745, 6.705, 16.492], [1.528, 5.65, 5.374], [6.523, 0.67, 10.113], [9.491, 1.085, 6.494], [6.075, 3.698, 9.315], [8.904, 10.156, 6.042], [3.611, 9.394, 7.82], [0.962, 7.053, 6.055], [2.331, 4.594, 11.086], [9.63, 8.457, 10.24], [7.394, 7.297, 9.789], [1.04, 0.151, 10.022], [3.407, 6.963, 11.859], [6.692, 8.16, 12.814], [4.041, 8.361, 11.388], [8.875, 8.168, 7.768], [4.966, 9.235, 8.711], [0.256, 5.11, 8.087], [2.097, 5.465, 13.669], [9.585, 5.379, 12.545], [3.306, 9.262, 6.221], [9.733, 8.364, 11.857], [5.15, 0.091, 9.537], [8.444, 2.309, 6.274], [2.595, 6.55, 24.564], [2.542, 0.187, 20.944], [2.591, 1.3, 24.567], [2.037, 1.244, 16.287], [6.093, 8.99, 24.623], [7.874, 2.991, 18.951], [4.34, 1.34, 22.613], [6.164, 4.879, 14.646], [9.594, 5.178, 23.093], [4.343, 2.593, 24.197], [0.844, 7.842, 24.195], [9.54, 4.246, 19.134], [7.842, 7.842, 24.194], [6.047, 9.068, 17.177], [0.828, 6.811, 20.46], [9.61, 0.204, 20.976], [7.842, 1.342, 22.612], [0.844, 2.592, 24.196], [0.84, 1.578, 20.5], [2.594, 8.99, 24.626], [9.689, 2.771, 20.628], [0.845, 4.064, 22.807], [0.839, 1.341, 22.611], [2.594, 3.741, 24.624], [9.592, 6.546, 24.565], [7.84, 6.592, 22.61], [2.604, 5.424, 20.941], [2.428, 9.504, 19.162], [6.092, 6.549, 24.565], [9.594, 3.738, 24.618], [5.882, 7.931, 20.318], [2.596, 10.428, 23.098], [9.587, 9.409, 19.38], [6.093, 1.3, 24.567], [6.093, 5.179, 23.094], [0.868, 3.036, 14.98], [9.567, 5.473, 20.905], [7.842, 6.832, 20.45], [4.335, 1.545, 20.445], [7.843, 9.315, 22.807], [6.093, 10.429, 23.097], [9.594, 8.986, 24.618], [6.094, 3.74, 24.622], [7.882, 1.642, 20.493], [4.341, 6.59, 22.608], [2.421, 4.176, 17.053], [4.296, 5.499, 18.868], [2.524, 2.701, 20.576], [1.13, 6.947, 16.015], [4.343, 4.063, 22.807], [4.343, 7.841, 24.195], [7.912, 0.256, 19.018], [9.825, 1.376, 16.724], [7.844, 2.593, 24.195], [6.254, 9.567, 19.193], [6.149, 4.096, 19.206], [4.343, 9.313, 22.808], [0.723, 8.238, 18.973], [2.601, 4.183, 19.111], [4.33, 6.637, 20.527], [9.595, 10.428, 23.095], [0.847, 9.315, 22.808], [2.594, 5.178, 23.094], [7.843, 4.065, 22.806], [6.143, 0.184, 20.949], [9.737, 4.215, 16.863], [6.093, 2.663, 20.715], [9.576, 7.982, 20.834], [0.792, 0.233, 18.974], [9.594, 1.296, 24.568], [0.842, 6.589, 22.61], [4.346, 10.469, 19.082], [0.835, 5.385, 19.06], [6.17, 4.93, 10.331], [4.365, 2.955, 18.922], [0.702, 2.329, 16.758], [6.645, 8.237, 14.428], [2.777, 8.784, 14.54], [0.699, 5.102, 15.203], [4.328, 0.727, 13.684], [6.955, 0.505, 14.593], [4.054, 6.565, 15.808], [2.518, 1.857, 14.207], [4.361, 4.58, 16.434], [6.0, 0.978, 13.287], [6.093, 5.427, 20.926], [0.811, 2.851, 18.619], [2.774, 7.935, 20.384], [9.287, 5.173, 14.146], [2.99, 8.759, 17.367], [6.161, 2.783, 13.122], [6.22, 4.143, 17.162], [7.871, 5.478, 18.992], [8.771, 9.256, 16.298], [7.948, 8.258, 18.946], [7.338, 8.366, 16.142], [2.728, 7.756, 15.888], [7.86, 4.685, 15.896]]}, "structure_after_r2SCAN": {"cell_angstrom": [10.5, 10.5, 30.0], "elements": "O O O O Si O O Si O O O Si O O Si O O Si O O O O O O O O O O Si O Si O Si O O Si O Si O O O O Si O Si O O Si O O Si Si Si O O Si O O O O O Si Si O Si Si O Si Si Si O O O O O O O O O O Hf Hf Hf Hf Hf O Hf O O Hf Hf O O O O O O O O Hf O O O Hf Hf O Hf O O Hf Hf O Hf O O Hf O O O O O O Hf O O Hf Hf Hf O O Hf Hf Hf O Hf O O O O O O O O O O O O Mo O O In O O O In In Mo O O O O O O O O O O Mo Mo In", "tags": "01000010101100001000110010110110011101110110101010101000111111100011011021212121222121112212122222112212122111122221211112211211211122221111122111111111111111111111111111", "positions_angstrom": [[1.927, 1.31, 7.77], [8.237, 8.631, 12.367], [3.949, 4.829, 5.998], [0.362, 1.265, 5.649], [1.901, 1.433, 6.137], [4.692, 8.739, 5.514], [3.969, 3.234, 14.594], [2.369, 4.428, 6.128], [1.757, 1.202, 12.34], [0.579, 6.617, 7.572], [10.256, 6.885, 12.323], [5.142, 3.804, 13.574], [9.398, 4.539, 7.349], [5.057, 4.369, 8.199], [8.849, 8.543, 6.194], [2.846, 0.21, 5.622], [0.381, 9.44, 12.24], [0.757, 1.27, 8.886], [10.086, 7.746, 5.473], [2.122, 8.178, 5.993], [6.767, 0.447, 11.66], [8.389, 5.374, 11.437], [7.41, 8.107, 5.561], [7.438, 3.297, 8.575], [6.001, 2.27, 10.094], [5.612, 6.641, 6.808], [4.734, 8.178, 9.936], [5.366, 8.964, 12.471], [5.364, 5.053, 6.768], [0.005, 4.118, 12.023], [3.007, 5.41, 12.258], [6.166, 9.104, 7.632], [8.04, 3.655, 7.098], [2.956, 9.496, 11.41], [0.106, 5.108, 9.662], [8.345, 8.588, 9.262], [9.86, 1.13, 8.081], [1.552, 10.34, 11.52], [4.38, 4.532, 12.378], [0.775, 2.64, 9.809], [2.357, 2.89, 5.575], [7.683, 10.127, 9.469], [7.111, 6.126, 10.839], [6.804, 4.389, 6.287], [0.845, 4.03, 10.638], [1.598, 4.3, 7.584], [6.382, 6.745, 12.142], [5.981, 8.136, 6.325], [7.737, 6.484, 16.39], [1.528, 5.65, 5.374], [6.515, 0.682, 10.083], [9.491, 1.085, 6.494], [6.077, 3.701, 9.314], [8.904, 10.156, 6.042], [3.611, 9.394, 7.82], [0.962, 7.053, 6.055], [2.3, 4.646, 10.985], [9.647, 8.466, 10.205], [7.398, 7.323, 9.76], [1.062, 0.118, 9.976], [3.484, 6.936, 11.88], [6.775, 8.116, 12.858], [4.085, 8.356, 11.444], [8.875, 8.168, 7.768], [4.966, 9.235, 8.711], [0.256, 5.11, 8.087], [2.14, 5.391, 13.602], [9.597, 5.389, 12.495], [3.306, 9.262, 6.221], [9.775, 8.353, 11.814], [5.146, 0.132, 9.465], [8.444, 2.309, 6.274], [2.316, 6.409, 24.208], [2.246, 0.041, 20.578], [2.312, 1.16, 24.21], [1.744, 1.086, 16.084], [5.814, 8.85, 24.266], [7.611, 2.826, 18.626], [4.061, 1.2, 22.256], [6.178, 4.754, 14.315], [9.314, 5.038, 22.736], [4.064, 2.453, 23.84], [0.565, 7.702, 23.838], [9.279, 4.084, 18.846], [7.563, 7.702, 23.838], [5.847, 8.867, 16.868], [0.542, 6.699, 20.104], [9.334, 0.043, 20.573], [7.563, 1.202, 22.255], [0.564, 2.452, 23.839], [0.553, 1.413, 20.152], [2.314, 8.85, 24.27], [9.417, 2.619, 20.315], [0.565, 3.924, 22.45], [0.56, 1.201, 22.254], [2.314, 3.601, 24.268], [9.312, 6.406, 24.208], [7.561, 6.452, 22.253], [2.347, 5.281, 20.578], [2.141, 9.382, 18.79], [5.812, 6.409, 24.208], [9.314, 3.598, 24.261], [5.61, 7.795, 20.005], [2.316, 10.288, 22.741], [9.3, 9.273, 18.872], [5.814, 1.16, 24.21], [5.814, 5.038, 22.737], [0.636, 2.905, 14.766], [9.304, 5.345, 20.584], [7.556, 6.688, 20.11], [4.045, 1.427, 20.101], [7.563, 9.175, 22.45], [5.814, 10.289, 22.74], [9.314, 8.846, 24.261], [5.814, 3.6, 24.265], [7.606, 1.468, 20.149], [4.062, 6.45, 22.251], [2.159, 4.207, 16.715], [4.029, 5.391, 18.497], [2.238, 2.564, 20.248], [1.003, 6.947, 15.707], [4.064, 3.923, 22.451], [4.063, 7.7, 23.838], [7.57, 0.091, 18.676], [9.468, 1.211, 16.397], [7.564, 2.453, 23.839], [5.913, 9.433, 18.874], [5.898, 3.942, 18.876], [4.064, 9.173, 22.451], [0.48, 8.108, 18.607], [2.32, 4.06, 18.795], [4.057, 6.505, 20.179], [9.315, 10.288, 22.738], [0.568, 9.174, 22.452], [2.314, 5.038, 22.738], [7.563, 3.925, 22.449], [5.852, 0.042, 20.617], [9.525, 3.991, 16.653], [5.81, 2.507, 20.368], [9.27, 7.846, 20.372], [0.507, 0.113, 18.574], [9.314, 1.156, 24.211], [0.563, 6.449, 22.254], [4.067, 10.371, 18.737], [0.553, 5.258, 18.738], [6.185, 4.952, 10.3], [4.074, 2.844, 18.582], [0.356, 2.14, 16.481], [6.91, 8.08, 14.459], [2.638, 8.751, 14.172], [0.71, 4.978, 15.126], [4.171, 0.581, 13.818], [6.837, 0.242, 14.539], [3.978, 6.593, 15.526], [2.429, 1.802, 14.143], [4.148, 4.635, 16.21], [5.822, 0.664, 13.262], [5.8, 5.279, 20.577], [0.569, 2.71, 18.312], [2.518, 7.8, 19.998], [9.284, 5.168, 14.079], [2.792, 8.76, 16.995], [5.973, 2.481, 13.08], [6.004, 4.061, 16.856], [7.613, 5.31, 18.704], [8.851, 9.082, 16.596], [7.602, 8.066, 18.53], [7.398, 8.179, 16.254], [2.597, 7.734, 15.527], [7.74, 4.52, 15.626]]}, "run_times": ["melt and quench of 2 cells with the learned potential PET-MAD, 64 runs (170 atoms): 1,964 to 9,350 s each on 4 vCPUs (AMD EPYC, Intel Xeon).", "r²SCAN relaxation, 128 runs (170 atoms): 116 to 1,309 s each on 16 vCPUs (AMD EPYC, Intel Xeon).", "HSE06 single point, 4 runs (170 atoms): 805 to 995 s each on 16 vCPUs (Intel Xeon)."]}